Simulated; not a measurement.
{"formula": "Co2Se", "space_group": "Cmcm", "property": "magnetic moments under pressure", "method": {"name": "r²SCAN+rVV10, from cells of slightly less and more volume with the shape and atoms relaxed, at 0 K", "program": "dft", "known_error": "In our tests of r²SCAN on three strongly magnetic metals, the net moment's fall with pressure was within 12% of the measured one in two of them, but three times too small in YFe₂, and in 29 crystals whose d ln m/d ln V was 1 or more, another meta-GGA found no magnetic order in half, and typically differed by a factor of two in the rest."}, "notes": ["The remaining notes are on the crystal's structure and ground state.", "r²SCAN+rVV10 can give a metal moments that are too large, or that the real one lacks, and can choose the wrong order.", "r²SCAN puts the magnetic metals Cr, Fe and Co too low in energy beside many of their compounds, so this crystal's energy above the hull may be too high."], "caution": "Some of these results are doubtful; see the notes after them.", "structure": {"cell": {"a": 3.574, "b": 14.639, "c": 3.586}, "sites": [["Co", "4c", 0, 0.051, 0.25], ["Co", "4c", 0, 0.4429, 0.25], ["Se", "4c", 0, 0.6612, 0.25]], "relaxed_in": "r²SCAN+rVV10", "starting_structure": "a calculated one from the Alexandria database"}, "values": {"log_moment_slope_with_log_volume": null, "hydrostatic_bulk_modulus_GPa": null}, "ground_state": {"method": "r²SCAN+rVV10", "program": "dft", "energy_above_hull_meV_per_atom": 134, "magnetic_order": "ferromagnetic", "kind_of_order_is_decided_in_this_method": false}, "notes_on_the_results": {"notes": ["Under pressure the cell's shape doesn't follow smoothly, so the numbers that follow may be far off, and don't count as results. With 2% less and more volume (steps of 0.02 in ln V), and the shape and atoms relaxed, in the same magnetic order, the pressure changes by +0.93 and −0.69 GPa, which is a bulk modulus of 40.6 GPa. Each 1% of volume changes a by 0.16%, b by 0.70% and c by 0.14%. The integral of the spin density's size, which is 1.25 μB per atom, changes by −0.79% when squeezed and by +1.16% when stretched, so d ln m/d ln V is 0.49. The net moment changes by −0.033 and +0.049 μB per formula unit.", "The remaining notes are on the crystal's structure and ground state.", "The magnetic order is undecided, since the lowest states are too close to rank with confidence."]}, "run_times": {"this_property": ["r²SCAN+rVV10 relaxation in a fixed cell, 8 runs (6 atoms, 1,080 k-points, spin-polarised): from 12 s (3 steps) to 91 s (6 steps) on 16 vCPUs, summing to 6.2 min."]}}